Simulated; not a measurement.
{"material": "amorphous SiO₂/largely crystalline HfO₂ with an oxide layer of 75% Pr and 25% Zr", "family": "dipole layers between amorphous silica and largely crystalline hafnia", "design": {"dopant": "Zr", "codopant": "Pr", "share": 75}, "added_cations_1e14_per_cm2": {"Pr": 5.44, "Zr": 1.81}, "method": "Learned potentials made this structure. NEP89 quenched the two films, and PET-MAD relaxed them, and then, with every mass set to 25 u, melted the middle of the stack at 5000 K, held it at 3200 K for 4.5 ps, cooled it to 1400 K in 9 ps and then to 100 K, and relaxed it. r²SCAN in our DFT code at 500 eV (PAW, Γ point, dipole correction) then relaxed it for up to 12 steps, towards 0.12 eV/Å. Atoms tagged 0 stayed where the potentials put them, and those tagged 2 moved as one body. The undoped stacks' and crystalline oxides' values were calculated beforehand in our DFT code, with the same PAW files. A threshold shift is the vacuum step of a blank, which is the same stack with a layer of HfO₂, less this stack's. The learned potential is poor for open 4f shells, so it melted La in place of Pr, and only the DFT relaxation tells the two apart. There Pr is trivalent, with its 4f electrons held in the core, so their levels are left out of the gap.", "check_against_measurements": "This method missed its check: for six elements, differences between mean shifts were 0.32 V off, where 0.25 was allowed and predicting no change gives 0.44. That supports a large change's direction, and not its size. The other quantities are unchecked. No measured shift was compared for Pr. No measured shift was compared for Zr.", "limits": "There is no silicon channel, gate metal or fixed charge, and the layer was put at the interface by hand. The potentials have no explicit long-range electrostatics. PET-MAD's energies favour large dipoles more than r²SCAN's do, so it probably exaggerates differences between layers. The slab's free faces can set its gap. The melt's height is fixed by an assumed volume for each oxide, which the added thickness mostly repeats.", "note": "This is one small glass. Its step scatters from glass to glass by 0.6 to 1.2 V, depending on the layer, so only the mean of many is a prediction. A state's shares are as our DFT code divides it among the atoms, and another division would give other shares.", "caution": "Some of these results are doubtful; see the notes after them.", "zero_of_the_shifts": "The blank only adds HfO₂ to HfO₂, which should shift nothing, yet its vacuum step lies 0.26 ± 0.05 V from that of the stack with no layer, for an unknown cause. So the zero of these shifts is unsure by about that much, and those from the blank were mostly more negative than the measured ones.", "threshold_shift_of_all_cells_V": {"mean": -0.411, "standard_error": 0.062, "cells": 128, "mean_from_the_stack_with_no_layer": -0.146}, "r2SCAN": {"vacuum_step_hafnia_less_silica_eV": -0.992, "slab_gap_eV": 3.966, "highest_filled_state_shares": {"O": 0.94, "Si": 0.0, "Hf": 0.05, "Pr": 0.01, "Zr": 0.0}, "lowest_empty_state_shares": {"O": 0.57, "Si": 0.36, "Hf": 0.01, "Pr": 0.05, "Zr": 0.01}, "threshold_shift_V": -0.098, "largest_force_left_eV_per_angstrom": 0.109, "dopants": {"Pr": {"effective_coordination_number": 5.66, "oxygen_bond_angstrom": 2.398, "share_of_its_oxygens_on_Si": 0.5, "share_of_its_oxygens_on_Hf": 0.46}, "Zr": {"effective_coordination_number": 5.26, "oxygen_bond_angstrom": 2.069, "share_of_its_oxygens_on_Si": 0.44, "share_of_its_oxygens_on_Hf": 0.33}}, "Si_O_Si_bridges": 39, "oxygens_on_one_Si": 17, "O_O_bonds": 0}, "structure_from_the_learned_potentials": {"cell_angstrom": [10.5, 10.5, 30.0], "elements": "O O O Si O O Si Si O O O O O O Si O O Si Si O O O Si O O Si Si Si Si O O O Si Si O O O O O O O O O Si O Si O O O O O O Si Si Si O Si O Si O Si O O Si O Si Si O O O O O O O Hf Hf O O O Hf O O O Hf O Hf Hf O O O O Hf O Hf O O Hf O Hf O Hf O O Hf O Hf O O O O O O Hf O O O O Hf Hf Hf O O O O O Hf O Hf O O O Hf Hf Hf O O Hf O Hf O O O O O O Pr O O O O Pr O Pr Zr O Pr Zr O Pr O O O O O Pr", "tags": "010101000100110001111001111100000010100001110011001100111000000011110011212111122111122221111111211112222122122221112211222111121211211221221121111111111111111111111", "positions_angstrom": [[1.491, 1.993, 9.054], [3.305, 3.448, 12.68], [9.067, 2.102, 5.548], [6.372, 2.179, 16.583], [9.126, 8.83, 7.705], [2.721, 5.996, 12.395], [10.117, 4.784, 8.429], [3.852, 3.66, 6.717], [1.049, 8.034, 7.772], [5.344, 8.482, 10.203], [8.272, 7.332, 5.705], [5.706, 0.946, 8.275], [7.353, 2.151, 10.023], [0.346, 10.161, 9.164], [5.2, 6.271, 7.331], [8.322, 10.027, 5.51], [3.523, 3.583, 8.277], [0.666, 0.973, 9.931], [6.76, 5.188, 16.478], [2.154, 4.196, 10.498], [7.845, 6.496, 10.532], [2.605, 4.09, 5.804], [10.39, 8.672, 8.708], [3.89, 0.972, 12.884], [0.869, 4.065, 12.915], [7.297, 2.404, 11.655], [7.821, 9.922, 11.637], [2.177, 4.517, 12.116], [1.323, 4.971, 6.179], [8.034, 4.657, 5.902], [4.728, 7.453, 6.325], [4.507, 6.543, 8.779], [7.152, 0.854, 9.026], [3.943, 8.838, 6.621], [2.876, 7.796, 10.564], [4.949, 4.838, 6.627], [10.032, 5.046, 10.017], [9.481, 3.463, 7.725], [6.614, 1.457, 5.829], [8.233, 0.871, 7.807], [0.058, 4.29, 5.439], [7.533, 10.127, 10.03], [2.403, 0.032, 18.477], [4.048, 7.992, 9.45], [1.112, 4.947, 7.807], [1.286, 8.006, 6.16], [0.294, 1.296, 11.376], [3.668, 2.077, 10.47], [4.82, 10.1, 6.194], [6.773, 6.34, 7.592], [8.192, 3.529, 12.3], [10.159, 7.718, 9.965], [9.26, 3.594, 6.108], [5.319, 1.043, 6.684], [2.722, 3.025, 9.545], [1.595, 8.4, 12.831], [4.216, 2.275, 12.004], [9.29, 6.03, 7.79], [9.034, 8.709, 6.081], [0.013, 8.662, 5.431], [8.076, 6.075, 6.708], [2.578, 8.879, 5.771], [1.52, 6.485, 5.682], [8.101, 0.973, 6.184], [6.798, 8.938, 12.422], [2.842, 7.63, 12.214], [9.424, 6.446, 10.712], [4.231, 8.054, 12.928], [3.565, 8.89, 8.2], [4.25, 2.17, 6.288], [5.734, 2.773, 11.994], [7.537, 0.903, 12.364], [6.881, 5.373, 23.862], [7.244, 3.793, 20.64], [4.168, 5.61, 23.962], [3.654, 9.926, 19.958], [2.89, 1.072, 20.789], [5.604, 10.292, 20.055], [1.766, 1.607, 15.689], [4.285, 1.707, 24.002], [8.192, 0.258, 24.004], [2.637, 5.622, 18.387], [4.782, 2.357, 16.751], [9.711, 8.917, 20.472], [7.079, 1.945, 18.029], [6.95, 7.3, 23.176], [1.386, 3.566, 22.393], [5.247, 7.323, 24.395], [10.466, 3.49, 23.981], [9.79, 2.264, 14.775], [2.536, 6.238, 21.007], [1.363, 1.727, 19.664], [10.436, 4.391, 16.281], [1.366, 5.982, 16.389], [8.188, 1.336, 21.604], [0.299, 10.181, 14.302], [9.543, 9.08, 23.797], [8.458, 7.649, 19.377], [4.232, 5.97, 20.019], [0.348, 7.336, 20.678], [8.232, 1.655, 19.558], [8.009, 8.058, 24.569], [8.296, 6.183, 22.031], [9.159, 5.11, 23.556], [5.676, 1.956, 22.569], [3.591, 3.83, 17.498], [2.699, 2.116, 22.92], [4.879, 5.397, 22.147], [0.585, 10.324, 20.46], [2.314, 5.022, 23.399], [2.963, 10.499, 24.161], [8.468, 9.013, 22.087], [6.37, 3.878, 22.414], [9.76, 6.537, 12.315], [3.194, 9.252, 21.801], [0.317, 6.765, 17.936], [10.242, 6.77, 24.042], [4.158, 8.936, 23.631], [6.596, 8.624, 19.355], [4.519, 7.671, 16.943], [4.616, 3.657, 24.476], [5.476, 0.017, 24.122], [8.004, 3.297, 23.46], [9.988, 2.082, 18.783], [6.144, 6.78, 20.159], [7.98, 5.579, 19.911], [1.629, 3.658, 20.391], [9.37, 1.802, 23.338], [9.947, 0.437, 16.777], [0.191, 0.352, 23.949], [5.212, 5.734, 16.637], [0.272, 2.482, 16.71], [6.812, 0.117, 22.496], [0.948, 5.668, 19.654], [8.573, 8.922, 14.848], [2.862, 7.35, 23.857], [1.672, 0.22, 22.428], [4.249, 8.047, 18.949], [1.278, 6.827, 22.65], [5.783, 8.771, 22.228], [0.323, 1.855, 21.829], [0.097, 5.141, 22.048], [0.82, 8.796, 22.765], [4.644, 4.273, 19.216], [0.049, 6.912, 15.053], [1.361, 1.699, 13.474], [6.918, 3.633, 16.014], [9.68, 4.813, 19.499], [4.381, 9.361, 15.904], [7.591, 6.0, 15.338], [6.017, 6.921, 11.607], [1.934, 2.754, 17.984], [9.304, 4.621, 14.014], [8.951, 0.392, 15.13], [7.517, 5.5, 17.884], [5.355, 10.001, 13.978], [10.188, 8.328, 13.468], [2.704, 4.592, 15.924], [1.883, 9.888, 16.337], [6.492, 8.336, 17.438], [2.614, 7.583, 16.334], [8.244, 10.135, 19.465], [6.9, 1.036, 15.518], [9.284, 9.412, 11.995], [8.792, 7.456, 16.803]]}, "structure_after_r2SCAN": {"cell_angstrom": [10.5, 10.5, 30.0], "elements": "O O O Si O O Si Si O O O O O O Si O O Si Si O O O Si O O Si Si Si Si O O O Si Si O O O O O O O O O Si O Si O O O O O O Si Si Si O Si O Si O Si O O Si O Si Si O O O O O O O Hf Hf O O O Hf O O O Hf O Hf Hf O O O O Hf O Hf O O Hf O Hf O Hf O O Hf O Hf O O O O O O Hf O O O O Hf Hf Hf O O O O O Hf O Hf O O O Hf Hf Hf O O Hf O Hf O O O O O O Pr O O O O Pr O Pr Zr O Pr Zr O Pr O O O O O Pr", "tags": "010101000100110001111001111100000010100001110011001100111000000011110011212111122111122221111111211112222122122221112211222111121211211221221121111111111111111111111", "positions_angstrom": [[1.491, 1.993, 9.054], [3.353, 3.339, 12.616], [9.067, 2.102, 5.548], [6.241, 2.146, 16.267], [9.126, 8.83, 7.705], [2.985, 5.918, 12.321], [10.117, 4.784, 8.429], [3.852, 3.66, 6.717], [1.049, 8.034, 7.772], [5.349, 8.483, 10.201], [8.272, 7.332, 5.705], [5.706, 0.946, 8.275], [7.264, 2.133, 10.06], [0.335, 10.16, 9.17], [5.2, 6.271, 7.331], [8.322, 10.027, 5.51], [3.523, 3.583, 8.277], [0.498, 1.053, 9.834], [6.62, 5.171, 16.117], [2.19, 4.17, 10.486], [7.82, 6.509, 10.376], [2.605, 4.09, 5.804], [10.39, 8.672, 8.708], [3.439, 0.777, 12.725], [0.928, 4.147, 12.86], [7.244, 2.285, 11.703], [7.916, 9.908, 11.577], [2.284, 4.495, 12.096], [1.323, 4.971, 6.179], [8.034, 4.657, 5.902], [4.728, 7.453, 6.325], [4.507, 6.543, 8.779], [7.152, 0.854, 9.026], [3.943, 8.838, 6.621], [2.873, 7.808, 10.562], [4.949, 4.838, 6.627], [10.009, 4.999, 10.013], [9.481, 3.463, 7.725], [6.614, 1.457, 5.829], [8.233, 0.871, 7.807], [0.058, 4.29, 5.439], [7.542, 10.122, 10.0], [2.225, -0.074, 18.164], [4.053, 7.988, 9.452], [1.112, 4.947, 7.807], [1.286, 8.006, 6.16], [-0.048, 1.485, 11.192], [3.71, 2.033, 10.376], [4.82, 10.1, 6.194], [6.773, 6.34, 7.592], [7.798, 3.627, 12.303], [10.2, 7.652, 9.916], [9.26, 3.594, 6.108], [5.319, 1.043, 6.684], [2.728, 3.004, 9.523], [1.614, 8.172, 12.878], [4.078, 2.042, 11.954], [9.29, 6.03, 7.79], [9.034, 8.709, 6.081], [0.013, 8.662, 5.431], [8.076, 6.075, 6.708], [2.578, 8.879, 5.771], [1.52, 6.485, 5.682], [8.101, 0.973, 6.184], [6.812, 9.058, 12.4], [2.908, 7.566, 12.196], [9.376, 6.422, 10.627], [4.268, 8.08, 12.898], [3.565, 8.89, 8.2], [4.25, 2.17, 6.288], [5.666, 2.004, 12.19], [7.914, 0.892, 12.347], [6.707, 5.242, 23.55], [7.063, 3.653, 20.318], [3.994, 5.479, 23.65], [3.474, 9.812, 19.641], [2.73, 0.955, 20.478], [5.42, 10.198, 19.768], [1.662, 1.613, 15.433], [4.111, 1.576, 23.689], [8.018, 0.127, 23.692], [2.397, 5.454, 18.097], [4.646, 2.271, 16.41], [9.545, 8.794, 20.17], [6.954, 1.899, 17.701], [6.776, 7.169, 22.863], [1.212, 3.435, 22.08], [5.073, 7.192, 24.082], [10.292, 3.359, 23.669], [9.665, 2.262, 14.525], [2.362, 6.126, 20.693], [1.189, 1.598, 19.375], [10.338, 4.331, 16.083], [1.282, 5.923, 16.209], [8.017, 1.21, 21.302], [0.224, 10.175, 14.0], [9.369, 8.95, 23.485], [8.286, 7.544, 19.072], [4.065, 5.898, 19.701], [0.135, 7.197, 20.422], [8.049, 1.575, 19.264], [7.835, 7.927, 24.256], [8.122, 6.052, 21.718], [8.985, 4.979, 23.243], [5.502, 1.826, 22.256], [3.41, 3.7, 17.187], [2.525, 1.986, 22.607], [4.705, 5.266, 21.835], [0.443, 10.175, 20.166], [2.14, 4.892, 23.086], [2.789, 10.368, 23.849], [8.294, 8.883, 21.774], [6.196, 3.748, 22.101], [9.645, 6.47, 12.239], [3.021, 9.133, 21.482], [0.152, 6.712, 17.719], [10.068, 6.639, 23.729], [3.984, 8.806, 23.319], [6.439, 8.546, 19.062], [4.413, 7.677, 16.598], [4.442, 3.526, 24.164], [5.302, -0.113, 23.809], [7.83, 3.166, 23.148], [9.816, 1.967, 18.519], [5.985, 6.687, 19.882], [7.774, 5.464, 19.593], [1.458, 3.535, 20.092], [9.196, 1.671, 23.026], [9.834, 0.395, 16.469], [0.017, 0.221, 23.636], [5.11, 5.795, 16.182], [0.134, 2.404, 16.459], [6.638, -0.014, 22.183], [0.735, 5.532, 19.393], [8.579, 8.858, 14.68], [2.688, 7.219, 23.545], [1.498, 0.09, 22.116], [4.111, 7.934, 18.629], [1.104, 6.697, 22.338], [5.609, 8.64, 21.916], [0.15, 1.723, 21.509], [-0.078, 5.002, 21.718], [0.646, 8.666, 22.452], [4.546, 4.268, 18.808], [-0.081, 6.814, 14.892], [1.188, 1.742, 13.246], [6.756, 3.604, 15.691], [9.468, 4.686, 19.186], [4.213, 9.42, 15.649], [7.529, 5.954, 15.009], [6.104, 6.987, 11.658], [1.788, 2.635, 17.727], [9.267, 4.613, 13.879], [8.85, 0.35, 14.813], [7.342, 5.456, 17.549], [5.215, 10.143, 13.762], [10.171, 8.231, 13.35], [2.621, 4.555, 15.636], [1.822, 9.861, 15.987], [6.367, 8.307, 17.14], [2.485, 7.545, 16.117], [8.068, 10.041, 19.168], [6.792, 0.996, 15.214], [9.327, 9.237, 11.79], [8.664, 7.371, 16.58]]}, "notes_on_the_results": {"known_limit": "Where our DFT code holds a lanthanide's 4f shell in the core, it uses pslibrary's PAW files with an added f projector. That projector was set by agreement with VASP, so a repeat in VASP isn't wholly independent. "}, "run_times": ["melt and quench of 2 cells with the learned potential PET-MAD, 64 runs (165 atoms): 2,134 to 5,197 s each on 4 vCPUs (AMD EPYC, Intel Xeon).", "r²SCAN relaxation in our DFT code, 128 runs (165 atoms): 143 to 984 s each on 16 vCPUs (AMD EPYC, Intel Xeon).", "HSE06 single point in our DFT code, 4 runs (165 atoms): 661 to 1,002 s each on 16 vCPUs (AMD EPYC, Intel Xeon)."]}